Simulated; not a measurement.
{"formula": "Ba2GdBiO6", "space_group": "C2/m", "property": "relaxed structure and formation energy", "method": {"name": "r²SCAN", "program": "dft", "known_error": "On oxides and halides in our tests, it missed measured formation enthalpies by 0.07 eV per atom and volumes by 1% on average. Its competing phases and elements may have used any of our builds. Put on one zero, their energies agreed within 0.13 meV per atom in nine of ten, but about one magnetic run in fifty ended in another state."}, "notes": ["A learned potential took the relaxation's first steps, and DFT finished it. No distortion of lower symmetry was looked for, except any that an order of spins or orbitals brings, so the crystal may be unstable against one.", "The values with spin–orbit coupling rest on a further run, with no atom moved and the spins started along c. All the others leave it out. In our tests on four compounds of Pb, formation energies lay 0.12 eV per atom below measured enthalpies on average without the coupling, and 0.03 below with it.", "The hull is built from a list of measured and predicted phases of these elements, in the same method. Most of those were relaxed by a learned potential and then loosely by DFT, which in a few left the potential's cell as it was.", "Without spin–orbit coupling, which lowers free atoms of Tl, Pb, Bi and Po, the cohesive energy is too high.", "A label such as O1 counts that element's sites, in the structure's order.", "Its gap is called direct or indirect in the zone of the magnetic cell, which is twice as large as the crystal's primitive cell and folds its bands.", "The gap in r²SCAN is typically 20 to 30% too narrow, by our tests.", "r²SCAN can choose the wrong magnetic order, or give one to a crystal that really has none."], "caution": "Some of these results are doubtful; see the notes after them.", "values": {"formation_energy_eV_per_atom": -2.631, "energy_above_hull_meV_per_atom": 0, "cohesive_energy_eV_per_atom": 5.37, "band_gap_eV": 2.53, "gap_is_direct": false, "least_direct_gap_eV": 2.62, "density_g_per_cm3": 7.57, "volume_Å3_per_atom": 16.17, "magnetic_order": "antiferromagnetic", "kind_of_order_is_decided_in_this_method": false, "net_moment_μB_per_formula_unit": 0.0, "formation_energy_with_spin_orbit_eV_per_atom": -2.585, "band_gap_with_spin_orbit_eV": 2.54, "dimensions_of_bonding": 3, "is_polar": false, "nearest_neighbours_Å": {"Bi–O": 2.1, "Gd–O": 2.26, "Ba–O": 2.73}, "neighbours": {"Ba": "11 O at 2.73 to 3.29 Å [1 more O at 3.42 Å]", "Gd": "6 O (4 at 2.26 and 2 at 2.27 Å) [GdO₆ octahedron]", "Bi": "6 O at 2.10 Å [BiO₆ octahedron]", "O1": "1 Bi at 2.10 Å, 1 Gd at 2.27 Å and 3 Ba (1 at 2.73 and 2 at 3.08 Å)", "O2": "1 Bi at 2.10 Å, 1 Gd at 2.26 Å and 4 Ba (2 at 2.84 to 2.86 and 2 at 3.25 to 3.29 Å)"}, "shortest_distances_of_other_pairs_Å": {"Ba–Bi": 3.73, "Ba–Gd": 3.73}, "lowest_mixture_of_other_formulas": [{"formula": "Ba4Bi2O9", "space_group": "P-1", "share_of_atoms": 0.75, "formation_energy_eV_per_atom": -2.152, "structure_is_by_analogy": true}, {"formula": "Gd2O3", "space_group": "Ia-3", "share_of_atoms": 0.25, "formation_energy_eV_per_atom": -3.722, "structure_is_from": "the Materials Project"}], "energy_above_that_mixture_meV_per_atom": -87}, "structure": {"cell": {"a": 10.566, "b": 6.105, "c": 6.147, "beta": 125.36}, "sites": [["Ba", "4i", 0.249, 0, 0.7449], ["Gd", "2a", 0, 0, 0], ["Bi", "2d", 0, 0.5, 0.5], ["O", "4i", 0.2597, 0, 0.1996], ["O", "8j", 0.0322, 0.2578, 0.2926]], "relaxed_in": "r²SCAN", "before_relaxation": {"source": "a guess, made by putting other elements into another crystal's structure, and relaxing or resizing it with learned potentials", "space_group": "C2/m", "cell": {"a": 10.581, "b": 6.119, "c": 6.145, "beta": 125.32}, "sites": [["Ba", "4i", 0.2487, 0, 0.7447], ["Gd", "2a", 0, 0, 0], ["Bi", "2d", 0, 0.5, 0.5], ["O", "4i", 0.2587, 0, 0.2004], ["O", "8j", 0.0313, 0.2569, 0.2908]]}}, "notes_on_the_results": {"notes": ["The lowest orders that were compared lie within 1 meV per magnetic atom of each other, so in this method the crystal would order only below about 10 K, if at all, unless other pairs of spins couple more strongly.", "Through its 11 O, Ba shares faces with 4 Ba, 3 Gd and 3 Bi, edges with 2 Ba, 1 Gd and 1 Bi, and corners with 10 Ba. Through its 6 O, Gd shares faces with 6 Ba, edges with 2 Ba, and corners with 6 Bi. Through its 6 O, Bi shares faces with 6 Ba, edges with 2 Ba, and corners with 6 Gd.", "The formation energy is relative to bcc Ba, ferromagnetic hcp Gd, rhombohedral Bi and O₂ molecules.", "Another structure of this formula, one built by analogy with a form of Ba₂LuBiO₆, in space group R-3, is level with the crystal, and has nearly the same volume.", "The relaxed crystal is itself among the listed phases, one built by analogy with a form of Ba₂TbBiO₆.", "The magnetic order is undecided, since the lowest states are too close to rank with confidence.", "The gap depends on the order: in r²SCAN and on the same k-points, another state, with a net moment of 7.0 μB per formula unit, has a gap that is 0.24 eV narrower."]}, "run_times": {"relaxation_and_ground_state": ["The learned potential PET-OMat, first guess at the structure, which DFT may not use (10 atoms): 8 s on 4 vCPUs (AMD EPYC).", "r²SCAN single point, 7 runs (spin-polarised): from 14 s (10 atoms, 48 k-points, light settings) to 29 s (20 atoms, 24 k-points, light settings) on 4 vCPUs (Intel Xeon), summing to 2.6 min.", "r²SCAN single point, 4 runs (spin-polarised): from 8 s (20 atoms, 24 k-points, light settings) to 25 s (20 atoms, 108 k-points) on 16 vCPUs, summing to 50 s.", "r²SCAN relaxation (10 atoms, 60 k-points, spin-polarised, 5 steps): 13 s on 16 vCPUs (Intel Xeon).", "r²SCAN single point with band energies, 3 runs (20 atoms, spin-polarised): from 10 s (24 k-points, bands at 9 k-points) to 61 s (108 k-points, bands at 133 k-points) on 16 vCPUs (Intel Xeon), summing to 1.8 min.", "r²SCAN+SOC single point with band energies (20 atoms, 24 k-points, bands at 9 k-points): 35 s on 16 vCPUs (Intel Xeon).", "Together these used 66 vCPU-minutes."]}}